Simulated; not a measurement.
{"formula": "TiAl2", "space_group": "Cmmm", "property": "surface energy and work function", "of": {"face": "(1 3 1)", "termination": "TiAl2, with TiAl2 at 2.30 Å beneath it as cut"}, "method": {"name": "r²SCAN on a slab", "program": "dft", "known_error": "In our r²SCAN tests, work functions were 0.2 eV too low on average and up to 0.7 (37 faces of 16 crystals), and five elements' mean surface energies within 21% of measurement; compounds' are untested."}, "notes": ["The surface stress is rough: in our test on one face of a metal, it went from 0.8 to 1.9 N/m with the mesh and the thickness.", "The cut breaks 24.3 Ti–Al (2.72 to 2.87 Å), 17.0 Al–Al (2.71 to 2.88 Å) and 2.4 Ti–Ti (2.99 Å) bonds per nm², for the two new faces together.", "The slab is bare and stoichiometric. A learned potential (PET-OMat) chose its cut and starting positions, from which r²SCAN relaxed it. A reconstruction may have been missed, and no other thickness was tried."], "values": {"surface_energy_J_per_m2": 1.62, "work_function_eV": 4.47, "tensile_surface_stress_averaged_over_directions_N_per_m": 2.1, "outer_atoms_move_out_from_slab_middle_A": {"Ti": -0.12, "Al": 0.13}}, "structure": {"cell": {"a": 3.915, "b": 12.065, "c": 3.992}, "sites": [["Ti", "4i", 0, 0.3436, 0], ["Al", "2a", 0, 0, 0], ["Al", "2c", 0.5, 0, 0.5], ["Al", "4j", 0, 0.1725, 0.5]], "relaxed_in": "r²SCAN", "starting_structure": "a measured one from the Crystallography Open Database", "slab": {"atoms": 30, "thickness_A": 11.5, "surface_cell": {"a": 5.59, "b": 7.49, "gamma": 101.4}}}, "ground_state": {"method": "r²SCAN", "program": "dft", "energy_above_hull_meV_per_atom": 0, "magnetic_order": "none"}, "run_times": {"this_property": ["The learned potential PET-OMat, screening and relaxations of candidate slabs, 3 runs (at most 112 atoms): from 23 s (1 face) to 1.9 min (13 faces) on 16 vCPUs (AMD EPYC), summing to 2.9 min.", "r²SCAN relaxation in a fixed cell, 3 runs (cell with vacuum, 4 steps): from 17 s (18 atoms, 100 k-points) to 93 s (30 atoms, 35 k-points) on 16 vCPUs (AMD EPYC), summing to 2.8 min.", "r²SCAN single point, 6 runs: from 4 s (6 atoms, 2,142 k-points) to 67 s (24 atoms, 126 k-points, cell with vacuum) on 16 vCPUs (AMD EPYC), summing to 2.8 min.", "Together these used 2.3 vCPU-hours.", "These runs were for 3 cuts of its faces together."]}}